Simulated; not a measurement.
{"formula": "Y2CoC", "space_group": "Immm", "property": "surface energy and work function", "of": {"face": "(0 0 1)", "termination": "Y, with CoC at 1.69 Å beneath it as cut"}, "method": {"name": "r²SCAN+rVV10 on a slab", "program": "dft", "known_error": "In our r²SCAN tests on four faces of Fe and Ni, work functions were 0.25 to 1.0 eV too low, and Fe's mean surface energy matched measurement; other magnets' are untested."}, "notes": ["The slab was started in the crystal's magnetic order, and no other was tried at the face.", "The surface stress is rough: in our test on one face of a metal, it went from 0.8 to 1.9 N/m with the mesh and the thickness.", "Layers, chains or molecules can stay where the learned potential left them, with forces under the limit, so the outer atoms' moves are unsure.", "The moments are sizes, for each element's outermost atoms, however deep those lie. Each is within a sphere whose radius is about 0.4 of its atom's shortest bond, so a change in that bond at the face changes the value by that alone.", "The cut breaks no bond between nearest neighbours.", "The slab is bare and stoichiometric. A learned potential (PET-OMat) chose its cut and starting positions, from which r²SCAN+rVV10 relaxed it. A reconstruction may have been missed, and no other thickness was tried.", "The remaining notes are on the crystal's structure and ground state.", "r²SCAN puts the magnetic metals Cr, Fe and Co too low in energy beside many of their compounds, so one that has been made can seem unstable, most of all where that element is among its competing phases.", "A non-collinear magnetic order, of which none was calculated, may be lower.", "r²SCAN+rVV10 can give a metal moments that are too large, or that the real one lacks, and can choose the wrong order."], "structure": {"cell": {"a": 3.523, "b": 3.643, "c": 12.623}, "sites": [["Y", "4i", 0, 0, 0.3661], ["Co", "2a", 0, 0, 0], ["C", "2d", 0.5, 0, 0.5]], "relaxed_in": "r²SCAN+rVV10", "starting_structure": "a calculated one from the Alexandria database", "slab": {"atoms": 8, "thickness_A": 12.6, "surface_cell": {"a": 3.52, "b": 3.64, "gamma": 90.0}}}, "values": {"surface_energy_J_per_m2": 0.97, "cleavage_energy_meV_per_A2": 120.6, "work_function_eV": 3.47, "tensile_surface_stress_averaged_over_directions_N_per_m": 0.3, "outer_atoms_move_out_from_slab_middle_A": {"Y": -0.04}, "moment_within_spheres_of_topmost_atoms_μB": {"Co": 1.17}, "their_moment_within_spheres_in_the_crystal_μB": {"Co": 1.1}}, "ground_state": {"method": "r²SCAN+rVV10", "program": "dft", "energy_above_hull_meV_per_atom": 48, "magnetic_order": "antiferromagnetic"}, "run_times": {"this_property": ["The learned potential PET-OMat, first guess at the structure, which DFT may not use (8 atoms): 8 s on 4 vCPUs (AMD EPYC).", "The learned potential PET-OMat, screening and relaxations of candidate slabs, 2 runs (at most 96 atoms): 1.8 min (1 face) and 3.9 min (12 faces) on 16 vCPUs (AMD EPYC).", "r²SCAN+rVV10 relaxation in a fixed cell, 3 runs (spin-polarised, cell with vacuum): from 28 s (8 atoms, 110 k-points, 4 steps) to 3.1 min (40 atoms, 20 k-points, 5 steps) on 16 vCPUs, summing to 4.7 min.", "r²SCAN+rVV10 single point, 5 runs (spin-polarised): from 32 s (8 atoms, 240 k-points, cell with vacuum) to 2.9 min (40 atoms, 45 k-points, cell with vacuum) on 16 vCPUs, summing to 8.0 min.", "Together these used 4.9 vCPU-hours.", "These runs were for 3 cuts of its faces together."]}}